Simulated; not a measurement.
{"formula": "BaCaLaSbO6", "space_group": "P-1", "property": "spin–orbit splittings at the band edges", "method": {"name": "r²SCAN with spin–orbit coupling", "program": "dft", "known_error": "In our tests on 11 semiconductors with no atom heavier than tellurium, r²SCAN's split-off energies were typically 5% under the measured ones (in Carrier and Wei, arXiv:cond-mat/0403409), while its gaps are usually too narrow, and its spin splittings have had only one test against measurement (Sakano et al., arXiv:1205.3005)."}, "notes": ["The bands, and so the gap, were made self-consistent with spin–orbit coupling, with no atom moved.", "The crystal has an inversion, which with time reversal keeps every level twofold, so no band's spins are split.", "Coordinates of k are in the reciprocal axes of the conventional cell.", "The remaining notes are on the crystal's structure and ground state.", "The gap in r²SCAN is typically 20 to 30% too narrow, by our tests."], "values": {"r²SCAN_gap_without_the_coupling_eV": 4.39, "r²SCAN_gap_with_the_coupling_eV": 4.38, "valence_top_at": "zone-boundary point k = (0.5, 0, −0.5)", "conduction_bottom_at": "zone-boundary point k = (0.5, −0.5, 0)", "valence_spin_splitting_meV": 0, "valence_spin_splitting_coefficient_α_eV_Å": 0, "conduction_spin_splitting_meV": 0, "conduction_spin_splitting_coefficient_α_eV_Å": 0}, "structure": {"cell": {"a": 5.957, "b": 5.987, "c": 8.541, "alpha": 90.33, "beta": 90.42, "gamma": 90.24}, "sites": [["Ba", "2i", 0.0082, 0.5271, 0.75], ["Ca", "2i", 0.4984, 0.9698, 0.2452], ["La", "1a", 0, 0, 0], ["La", "1h", 0.5, 0.5, 0.5], ["Sb", "1b", 0, 0, 0.5], ["Sb", "1e", 0.5, 0.5, 0], ["O", "2i", 0.1009, 0.9871, 0.2741], ["O", "2i", 0.1787, 0.2767, 0.5256], ["O", "2i", 0.2218, 0.3202, 0.9846], ["O", "2i", 0.2752, 0.8256, 0.5644], ["O", "2i", 0.3323, 0.7823, 0.9431], ["O", "2i", 0.4473, 0.5695, 0.2269]], "relaxed_in": "r²SCAN", "starting_structure": "a calculated one from the Alexandria database"}, "ground_state": {"method": "r²SCAN", "program": "dft", "energy_above_hull_meV_per_atom": 75, "magnetic_order": "none"}, "notes_on_the_results": {"notes": ["Without the coupling, neither edge is a threefold level that lies clear of the other bands, so no split-off energy is given."]}, "run_times": {"this_property": ["r²SCAN+SOC single point with band energies (20 atoms, 36 k-points, with a search for the band edges over many further k-points): 25 s on 16 vCPUs (AMD EPYC)."]}}